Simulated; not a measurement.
{"formula": "Cs2NaIF6", "space_group": "P-1", "property": "spin–orbit splittings at the band edges", "method": {"name": "r²SCAN with spin–orbit coupling", "program": "dft", "known_error": "In our tests on 11 semiconductors with no atom heavier than tellurium, r²SCAN's split-off energies were typically 5% under the measured ones (in Carrier and Wei, arXiv:cond-mat/0403409), while its gaps are usually too narrow, and its spin splittings have had only one test against measurement (Sakano et al., arXiv:1205.3005)."}, "notes": ["The bands, and so the gap, were made self-consistent with spin–orbit coupling, with no atom moved.", "The crystal has an inversion, which with time reversal keeps every level twofold, so no band's spins are split.", "Coordinates of k are in the reciprocal axes of the conventional cell.", "The remaining notes are on the crystal's structure and ground state.", "The gap of a halide in r²SCAN is typically 25 to 35% too narrow, by our tests.", "With spin–orbit coupling a gap in r²SCAN is usually too narrow, so it needn't be nearer the real one than the gap without."], "values": {"r²SCAN_gap_without_the_coupling_eV": 3.75, "r²SCAN_gap_with_the_coupling_eV": 3.61, "valence_top_at": "zone-boundary point k = (0, 0, 0.5)", "conduction_bottom_at": "zone-boundary point k = (0.5, 0, 0)", "valence_spin_splitting_meV": 0, "valence_spin_splitting_coefficient_α_eV_Å": 0, "conduction_spin_splitting_meV": 0, "conduction_spin_splitting_coefficient_α_eV_Å": 0}, "structure": {"cell": {"a": 5.845, "b": 5.954, "c": 6.805, "alpha": 110.68, "beta": 110.66, "gamma": 91.6}, "sites": [["Cs", "2i", 0.2344, 0.741, 0.4842], ["Na", "1a", 0, 0, 0], ["I", "1e", 0.5, 0.5, 0], ["F", "2i", 0.1969, 0.6647, 0.9624], ["F", "2i", 0.2169, 0.1902, 0.3762], ["F", "2i", 0.2795, 0.18, 0.904]], "relaxed_in": "r²SCAN", "starting_structure": "a calculated one from the Alexandria database"}, "ground_state": {"method": "r²SCAN", "program": "dft", "energy_above_hull_meV_per_atom": 50, "magnetic_order": "none"}, "notes_on_the_results": {"notes": ["Without the coupling, neither edge is a threefold level that lies clear of the other bands, so no split-off energy is given."]}, "run_times": {"this_property": ["r²SCAN+SOC single point with band energies (10 atoms, 48 k-points, with a search for the band edges over many further k-points): 14 s on 16 vCPUs (Intel Xeon)."]}}